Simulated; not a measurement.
{"material": "amorphous Si₆₉Al₃₁ oxynitride with 7% N", "family": "silicate glasses and oxynitrides", "design": {"base": "Si", "second": "Al", "second_percent": 31, "third": null, "third_percent": 0, "fourth": null, "fourth_percent": 0, "nitrogen": 7}, "nominal_atomic_percent": {"Al": 11.14, "N": 4.48, "O": 59.58, "Si": 24.8}, "method": "One cell of this glass, which learned potentials quenched from the melt and DFT then relaxed. One cell's values scatter about the glass's. Springs kept the hot anions from pairing. So fast a quench leaves more disorder than a real glass has, and the composition may really crystallise or unmix. VASP then calculated the cells in r²SCAN+rVV10 at one k-point, without spin. A cell counts as relaxed if no force is over 0.15 eV/Å. A learned potential proposes how the ions follow a strain or a field, and directions in which it slides are pinned. That can leave one cell's modulus a fifth too high. The moduli are Voigt's averages, an upper bound. Neighbours are counted within 1.32 times the cation's usual distance to its three nearest anions, and their means are over the cations. The mean bond length averages each kind of bond's median. The formation energy is from the elements' crystals and molecules, whose runs had their own cutoff and k-meshes, with no correction. The electrons' responses are plain r²SCAN's. The spectrum is of independent electrons on a finer mesh, with the empty bands raised by HSE06's shift. Tauc's line is fitted where α is 30,000 to 200,000 per cm, and no gap is given where it ends well below the cells' lowest transitions. The index is at 633 nm, from ε∞ in a finite field, with that spectrum's dispersion.", "check_against_measurements": {"summary": "Against measurements on dense films and bulk glasses of oxides and oxynitrides, this method's mean error, and its root-mean-square error in a change, were: density 1% low and 5% (45 cases); Young's modulus 18% low and 21% (29 cases); index 1% high and 3% (34 cases); dielectric constant κ 3% low and 37% (76 cases); Tauc gap 13% low and 23% (31 cases, and 1 with no value). Over amorphous materials of all sorts, they were 1% high and 2% for 50 bond lengths, and 1% high and 13% for 53 coordination numbers. No formation energy or thermal conductivity was compared.", "properties": {"density": {"bar": "met", "least_change_taken_as_resolved": "12%"}, "Young's modulus": {"bar": "missed, with an error in a change of 21% (23% among films), against a bar of 11% and 64% for predicting no change", "least_change_taken_as_resolved": "26%"}, "refractive index": {"bar": "missed, with an error in a change of 4.1% among films, against a bar of 3.5% and 19% for predicting no change", "least_change_taken_as_resolved": "7%"}, "dielectric constant κ": {"bar": "missed, with an error in a change of 37% (45% among films), against a bar of 15% and 90% for predicting no change", "least_change_taken_as_resolved": "57%"}, "Tauc gap": {"bar": "missed, with an error in a change of 23%, against a bar of 9% and 39% for predicting no change", "least_change_taken_as_resolved": "26%"}, "mean bond length": {"bar": "missed, with an error in a change of 2.7% among films, against a bar of 2% and 22% for predicting no change", "least_change_taken_as_resolved": "4%"}, "mean coordination number": {"bar": "missed, with an error in a change of 13% (15% among films), against a bar of 10% and 69% for predicting no change", "least_change_taken_as_resolved": "17%"}}}, "atoms_in_the_cell": {"Al": 12, "N": 4, "O": 62, "Si": 25}, "density_g_per_cm3": 2.615, "youngs_modulus_gpa": 109.775, "mean_coordination": 4.108, "mean_bond_length_angstrom": 1.69, "formation_energy_ev_per_atom": -2.874, "static_dielectric_constant": 5.341, "refractive_index": 1.578, "tauc_gap_ev": 6.256, "bulk_modulus_gpa": 78.627, "shear_modulus_gpa": 43.31, "electronic_dielectric_constant": 2.457, "hse06_gap_between_levels_at_gamma_ev": 5.127, "failures": [], "structure_from_the_learned_potential": {"cubic_cell_side_angstrom": 10.982, "positions_angstrom": {"Al": [[0.351, 1.813, 0.09], [6.353, 0.61, 5.303], [8.713, 1.463, 3.052], [8.858, 3.1, 0.165], [4.818, 9.225, 8.628], [10.587, 3.692, 7.198], [8.348, 4.221, 5.802], [5.318, 3.552, 6.24], [0.048, 8.328, 9.065], [6.84, 6.817, 2.097], [10.569, 4.959, 1.358], [7.315, 7.14, 7.351]], "N": [[1.039, 0.55, 1.224], [3.673, 6.003, 9.989], [8.212, 2.679, 1.833], [3.783, 7.884, 7.832]], "O": [[6.589, 8.578, 8.34], [4.249, 8.514, 10.544], [5.615, 6.695, 0.879], [3.013, 0.398, 5.505], [8.022, 8.088, 1.9], [1.549, 7.601, 9.367], [6.285, 7.045, 3.731], [5.635, 4.783, 5.066], [1.124, 3.009, 7.375], [0.642, 6.208, 0.821], [1.131, 1.648, 9.58], [3.075, 7.084, 1.485], [7.893, 1.207, 4.73], [2.851, 10.496, 3.074], [3.716, 3.967, 6.637], [1.642, 4.543, 5.117], [10.166, 1.448, 4.052], [9.752, 10.931, 6.273], [8.506, 10.651, 8.642], [4.055, 8.936, 5.093], [7.775, 6.013, 5.932], [7.614, 5.279, 2.149], [5.686, 3.442, 2.708], [4.532, 10.38, 7.343], [10.695, 3.309, 0.678], [9.326, 2.555, 6.503], [6.993, 3.743, 7.096], [10.124, 4.679, 5.75], [2.8, 3.588, 9.429], [3.415, 6.438, 5.515], [7.641, 5.765, 8.714], [5.421, 10.476, 9.777], [6.935, 10.633, 6.572], [5.658, 9.718, 1.489], [2.104, 5.732, 7.615], [10.966, 8.951, 7.453], [10.617, 9.934, 10.195], [5.777, 7.236, 6.254], [9.212, 5.1, 0.011], [5.201, 1.73, 6.132], [8.15, 10.019, 0.068], [10.746, 4.967, 3.127], [0.876, 7.811, 2.884], [9.971, 4.647, 8.495], [7.774, 3.276, 9.736], [7.869, 3.719, 4.248], [4.563, 3.608, 0.365], [8.484, 8.611, 6.908], [10.075, 9.791, 1.797], [9.572, 1.305, 10.609], [3.479, 10.856, 0.565], [7.819, 10.832, 2.455], [9.686, 7.243, 9.362], [1.354, 8.823, 0.677], [3.209, 1.531, 7.951], [0.46, 6.741, 5.13], [3.333, 2.001, 2.084], [5.606, 0.135, 3.824], [1.547, 9.244, 4.97], [10.064, 8.815, 4.796], [5.719, 1.277, 1.372], [5.381, 4.2, 8.957]], "Si": [[2.045, 2.456, 8.56], [2.707, 5.126, 6.214], [9.159, 10.806, 10.086], [4.09, 4.345, 9.971], [8.493, 9.531, 1.575], [0.522, 8.154, 4.39], [6.125, 0.036, 2.33], [6.962, 4.157, 8.708], [2.92, 10.024, 4.629], [4.125, 7.726, 6.193], [4.754, 9.99, 0.144], [9.271, 5.707, 9.476], [2.658, 0.521, 1.799], [1.489, 7.394, 1.449], [0.359, 10.048, 0.815], [4.187, 7.012, 0.291], [2.753, 6.803, 8.682], [0.242, 5.214, 4.63], [6.336, 6.196, 5.039], [4.796, 2.623, 1.631], [9.929, 9.325, 6.322], [7.318, 3.827, 2.721], [7.537, 9.769, 7.708], [9.397, 1.29, 5.465], [3.932, 0.74, 6.795]]}}, "structure_relaxed_by_dft": {"cubic_cell_side_angstrom": 10.962, "positions_angstrom": {"Al": [[0.345, 1.814, 0.085], [6.346, 0.605, 5.294], [8.714, 1.467, 3.06], [8.841, 3.089, 0.167], [4.801, 9.196, 8.624], [10.567, 3.692, 7.19], [8.333, 4.215, 5.791], [5.317, 3.537, 6.228], [0.048, 8.322, 9.052], [6.825, 6.806, 2.093], [10.541, 4.957, 1.348], [7.304, 7.124, 7.346]], "N": [[1.027, 0.562, 1.23], [3.669, 5.993, 9.962], [8.203, 2.666, 1.83], [3.766, 7.867, 7.812]], "O": [[6.569, 8.548, 8.336], [4.243, 8.51, 10.503], [5.624, 6.692, 0.856], [3.006, 0.408, 5.494], [8.015, 8.066, 1.91], [1.54, 7.58, 9.359], [6.264, 7.041, 3.723], [5.637, 4.77, 5.06], [1.124, 3.004, 7.357], [0.644, 6.199, 0.814], [1.116, 1.623, 9.552], [3.084, 7.081, 1.478], [7.891, 1.194, 4.733], [2.849, 10.473, 3.059], [3.717, 3.956, 6.619], [1.644, 4.526, 5.089], [10.17, 1.45, 4.059], [9.74, 10.904, 6.277], [8.475, 10.638, 8.629], [4.048, 8.922, 5.07], [7.768, 6.003, 5.929], [7.602, 5.272, 2.156], [5.679, 3.43, 2.714], [4.523, 10.353, 7.332], [10.679, 3.317, 0.655], [9.312, 2.55, 6.513], [6.989, 3.729, 7.08], [10.107, 4.663, 5.736], [2.782, 3.577, 9.422], [3.408, 6.426, 5.488], [7.613, 5.751, 8.702], [5.422, 10.472, 9.752], [6.918, 10.583, 6.542], [5.64, 9.701, 1.487], [2.092, 5.715, 7.59], [10.959, 8.921, 7.434], [10.594, 9.91, 10.173], [5.767, 7.222, 6.248], [9.183, 5.106, 0.017], [5.2, 1.721, 6.131], [8.126, 9.99, 0.073], [10.708, 4.963, 3.113], [0.881, 7.797, 2.878], [9.941, 4.66, 8.472], [7.767, 3.259, 9.718], [7.865, 3.69, 4.245], [4.559, 3.622, 0.372], [8.472, 8.585, 6.912], [10.059, 9.77, 1.793], [9.552, 1.299, 10.597], [3.463, 10.844, 0.556], [7.807, 10.812, 2.458], [9.649, 7.253, 9.342], [1.362, 8.815, 0.674], [3.209, 1.525, 7.945], [0.458, 6.727, 5.127], [3.326, 2.006, 2.081], [5.589, 0.156, 3.814], [1.534, 9.236, 4.966], [10.028, 8.792, 4.779], [5.705, 1.277, 1.351], [5.365, 4.173, 8.93]], "Si": [[2.037, 2.445, 8.545], [2.704, 5.112, 6.19], [9.132, 10.782, 10.071], [4.078, 4.337, 9.949], [8.476, 9.512, 1.584], [0.516, 8.139, 4.381], [6.114, 0.044, 2.322], [6.949, 4.137, 8.692], [2.91, 10.011, 4.615], [4.114, 7.714, 6.176], [4.746, 9.988, 0.138], [9.24, 5.713, 9.464], [2.644, 0.529, 1.796], [1.495, 7.383, 1.443], [0.364, 10.035, 0.813], [4.188, 7.006, 0.277], [2.741, 6.787, 8.659], [0.239, 5.201, 4.613], [6.327, 6.19, 5.032], [4.788, 2.626, 1.63], [9.91, 9.297, 6.314], [7.315, 3.813, 2.718], [7.511, 9.743, 7.702], [9.394, 1.287, 5.472], [3.928, 0.737, 6.786]]}}, "run_times": ["melt and quench on the learned potential PET-MAD-S 1.6 (with VASP's single points, to correct its pressure), 6 runs (95 to 103 atoms): 4,085 to 5,895 s each on 4 vCPUs (AMD EPYC, Intel Xeon).", "r²SCAN+rVV10 relaxation in VASP, 6 runs (95 to 103 atoms): 195 to 405 s each on 16 vCPUs (AMD EPYC, Intel Xeon).", "r²SCAN response to a field in VASP, 4 runs (95 to 103 atoms): 666 to 1,210 s each on 16 vCPUs (AMD EPYC, Intel Xeon).", "r²SCAN response to a field in VASP (again, by damped steps, as the Born charges had missed their sum rule) (100 atoms): 2,401 s on 16 vCPUs (AMD EPYC).", "r²SCAN+rVV10 force constants in VASP, 4 runs (95 to 103 atoms): 351 to 757 s each on 16 vCPUs (AMD EPYC, Intel Xeon).", "r²SCAN+rVV10 elastic constants in VASP, 6 runs (95 to 103 atoms): 593 to 1,527 s each on 16 vCPUs (AMD EPYC, Intel Xeon).", "HSE06 levels in VASP, 4 runs (95 to 103 atoms): 109 to 154 s each on 16 vCPUs (AMD EPYC, Intel Xeon).", "r²SCAN optical spectrum in VASP, 4 runs (95 to 103 atoms): 278 to 721 s each on 16 vCPUs (AMD EPYC, Intel Xeon)."]}